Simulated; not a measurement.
{"formula": "La2AsIBr", "space_group": "P3m1", "property": "relaxed structure and formation energy", "method": {"name": "r²SCAN+rVV10", "program": "dft", "known_error": "On layered crystals in our tests, it missed measured formation enthalpies by 0.08 eV per atom and volumes by 1.9% on average. Its competing phases and elements may have used any of our builds. Put on one zero, their energies agreed within 0.13 meV per atom in nine of ten, but about one magnetic run in fifty ended in another state."}, "notes": ["A learned potential took the relaxation's first steps, and DFT finished it. No distortion of lower symmetry was looked for, except any that an order of spins or orbitals brings, so the crystal may be unstable against one.", "The values with spin–orbit coupling rest on a further run, with no atom moved. All the others leave it out.", "The hull is built from a list of measured and predicted phases of these elements, in the same method. Most of those were relaxed by a learned potential and then loosely by DFT, which in a few left the potential's cell as it was.", "The states at the Fermi level are averaged over about 0.1 eV.", "A label such as La1 counts that element's sites, in the structure's order.", "Our list of phases has no other structure of this formula, so none was compared."], "structure": {"cell": {"a": 4.351, "c": 10.482}, "sites": [["La", "1a", 0, 0, 0], ["La", "1b", "1/3", "2/3", 0.3194], ["As", "1c", "2/3", "1/3", 0.1592], ["I", "1a", 0, 0, 0.521], ["Br", "1b", "1/3", "2/3", 0.8276]], "relaxed_in": "r²SCAN+rVV10", "before_relaxation": {"source": "a calculated one from the Open Quantum Materials Database", "space_group": "P3m1", "cell": {"a": 4.368, "c": 10.629}, "sites": [["La", "1a", 0, 0, 0], ["La", "1b", "1/3", "2/3", 0.3162], ["As", "1c", "2/3", "1/3", 0.1577], ["I", "1a", 0, 0, 0.5152], ["Br", "1b", "1/3", "2/3", 0.8284]]}}, "values": {"formation_energy_eV_per_atom": -1.93, "energy_above_hull_meV_per_atom": 1, "cohesive_energy_eV_per_atom": 4.82, "band_gap_eV": 0.0, "states_at_fermi_level_per_eV_per_atom": 0.35, "unenhanced_sommerfeld_coefficient_mJ_per_K2_per_mol_of_atoms": 0.82, "density_g_per_cm3": 5.41, "volume_Å3_per_atom": 34.37, "magnetic_order": "none", "formation_energy_with_spin_orbit_eV_per_atom": -1.926, "band_gap_with_spin_orbit_eV": 0.0, "states_at_fermi_level_with_spin_orbit_per_eV_per_atom": 0.35, "dimensions_of_bonding": 2, "is_polar": true, "nearest_neighbours_Å": {"La–As": 3.02, "La–Br": 3.09, "La–I": 3.28}, "neighbours": {"La1": "3 As at 3.02 Å and 3 Br at 3.09 Å [LaAs₃Br₃ octahedron]", "La2": "3 As at 3.02 Å and 3 I at 3.28 Å [LaAs₃I₃ octahedron, angles 83 to 92°]", "As": "6 La at 3.02 Å", "I": "3 La at 3.28 Å", "Br": "3 La at 3.09 Å"}, "lowest_mixture_of_other_formulas": [{"formula": "La2AsBr2", "space_group": "P-3m1", "share_of_atoms": 0.5, "formation_energy_eV_per_atom": -2.051, "structure_is_by_analogy": true}, {"formula": "La2AsI2", "space_group": "P-3m1", "share_of_atoms": 0.5, "formation_energy_eV_per_atom": -1.811, "structure_is_from": "the Materials Project"}], "energy_above_that_mixture_meV_per_atom": 1}, "notes_on_the_results": {"notes": ["Through its 3 As and 3 Br, La1 shares edges with 9 La, and corners with 3 La (La–As–La 180°). Through its 3 As and 3 I, La2 shares edges with 9 La, and corners with 3 La (La–As–La 180°).", "The strongest bonds, judged by their lengths, form layers, and the shortest contact between those is I–Br at 4.08 Å.", "The formation energy is relative to double hcp La, grey As, solid I₂ and solid Br₂.", "No lower state came from starting with parallel spins."]}, "run_times": {"relaxation_and_ground_state": ["The learned potential PET-MAD, first guess at the structure, which DFT may not use (5 atoms): 9 s on 4 vCPUs (Intel Xeon).", "r²SCAN+rVV10 single point, 4 runs (5 atoms): from 6 s (243 k-points, light settings) to 15 s (81 k-points, spin-polarised) on 4 vCPUs (Intel Xeon), summing to 46 s.", "r²SCAN+rVV10 relaxation (5 atoms, 243 k-points, 7 steps): 25 s on 4 vCPUs (Intel Xeon).", "r²SCAN+rVV10 relaxation (5 atoms, 576 k-points, 4 steps): 19 s on 16 vCPUs (Intel Xeon).", "r²SCAN+rVV10 single point with band energies (5 atoms, 243 k-points, bands at 139 k-points): 28 s on 4 vCPUs (Intel Xeon).", "r²SCAN+rVV10 single point with density of states (5 atoms, 144 k-points, 1,152-point k-mesh for the density of states): 15 s on 4 vCPUs (Intel Xeon).", "r²SCAN+rVV10+SOC single point with density of states (5 atoms, 144 k-points, 1,152-point k-mesh for the density of states): 17 s on 16 vCPUs (Intel Xeon).", "Together these used 18 vCPU-minutes."]}}